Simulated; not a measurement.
{"formula": "YTeF", "space_group": "P4/nmm", "property": "relaxed structure and formation energy", "method": {"name": "r²SCAN", "program": "dft", "known_error": "On layered and molecular crystals in our tests, it missed measured formation enthalpies by 0.09 eV per atom on average, and without dispersion forces made volumes 4% too large. Its competing phases and elements may have used any of our builds. Put on one zero, their energies agreed within 0.13 meV per atom in nine of ten, but about one magnetic run in fifty ended in another state."}, "notes": ["A learned potential took the relaxation's first steps, and DFT finished it. No distortion of lower symmetry was looked for, except any that an order of spins or orbitals brings, so the crystal may be unstable against one.", "The values with spin–orbit coupling rest on a further run, with no atom moved. All the others leave it out.", "The hull is built from a list of measured and predicted phases of these elements, in the same method. Most of those were relaxed by a learned potential and then loosely by DFT, which in a few left the potential's cell as it was.", "In our tests the cohesive energies of 22 transition metals missed by 0.4 eV per atom on average, and a compound carries its elements' errors in proportion.", "The formation energy is relative to hcp Y (ferromagnetic in r²SCAN, unlike the real metal; the moments lower that metal by about 40 meV per Y atom), trigonal Te and F₂ molecules.", "The gap in r²SCAN is typically 20 to 30% too narrow, by our tests.", "With spin–orbit coupling a gap in r²SCAN is usually too narrow, so it needn't be nearer the real one than the gap without."], "caution": "Some of these results are doubtful; see the notes after them.", "values": {"formation_energy_eV_per_atom": -2.839, "energy_above_hull_meV_per_atom": 98, "cohesive_energy_eV_per_atom": 5.26, "band_gap_eV": 1.34, "gap_is_direct": true, "least_direct_gap_eV": 1.34, "density_g_per_cm3": 5.64, "volume_Å3_per_atom": 23.09, "magnetic_order": "none", "formation_energy_with_spin_orbit_eV_per_atom": -2.834, "band_gap_with_spin_orbit_eV": 1.09, "least_direct_gap_with_spin_orbit_eV": 1.09, "dimensions_of_bonding": 2, "is_polar": false, "nearest_neighbours_Å": {"Y–F": 2.45, "Y–Te": 3.1}, "neighbours": {"Y": "4 F at 2.45 Å and 4 Te at 3.10 Å [YF₄Te₄ square antiprism]", "Te": "4 Y at 3.10 Å", "F": "4 Y at 2.45 Å"}, "shortest_distances_of_other_pairs_Å": {"Y–Y": 3.89}, "lowest_mixture_of_other_formulas": [{"formula": "Y2Te3", "space_group": "Fddd", "share_of_atoms": 0.556, "formation_energy_eV_per_atom": -1.698, "structure_is_from": "the Materials Project"}, {"formula": "YF3", "space_group": "Pnma", "share_of_atoms": 0.444, "formation_energy_eV_per_atom": -4.486, "structure_is_from": "the Materials Project"}], "energy_above_that_mixture_meV_per_atom": 98}, "structure": {"origin_choice": 2, "cell": {"a": 3.892, "c": 9.146}, "sites": [["Y", "2c", 0.25, 0.25, 0.1624], ["Te", "2c", 0.25, 0.25, 0.6824], ["F", "2a", 0.75, 0.25, 0]], "relaxed_in": "r²SCAN", "before_relaxation": {"source": "a calculated one from the Alexandria database", "space_group": "P4/nmm", "origin_choice": 2, "cell": {"a": 4.067, "c": 7.596}, "sites": [["Y", "2c", 0.25, 0.25, 0.1971], ["Te", "2c", 0.25, 0.25, 0.6411], ["F", "2a", 0.75, 0.25, 0]]}}, "notes_on_the_results": {"notes": ["The crystal's relaxation moved far from the starting structure.", "Through its 4 Te and 4 F, Y shares faces with 4 Y, edges with 4 Y, and corners with 4 Y.", "The strongest bonds, judged by their lengths, form layers, and the shortest contact between those is Te–Te at 4.33 Å.", "Another structure of this formula, one built by analogy in space group P2_1/m, lies 49 meV per atom below the crystal. That structure has a formation energy of −2.889 eV per atom and 24.8 Å³ per atom, and is listed with 24 atoms in its primitive cell. On its own mesh of k-points, that structure's gap is 1.3 eV in r²SCAN.", "No moments survive from a start with parallel spins.", "The band gap is direct, at Γ."]}, "run_times": {"relaxation_and_ground_state": ["The learned potential PET-MAD, first guess at the structure, which DFT may not use (6 atoms): 9 s on 4 vCPUs (AMD EPYC).", "r²SCAN single point, 2 runs (6 atoms): 5 s (75 k-points) and 7 s (64 k-points, spin-polarised) on 4 vCPUs (AMD EPYC).", "r²SCAN relaxation, 3 runs (6 atoms): from 10 s (128 k-points, 4 steps) to 18 s (150 k-points, 11 steps) on 4 vCPUs (AMD EPYC), summing to 43 s.", "r²SCAN single point with band energies, 2 runs (6 atoms, 64 k-points): 5 s (bands at 3 k-points) and 9 s (bands at 63 k-points) on 4 vCPUs (AMD EPYC).", "r²SCAN+SOC single point with band energies (6 atoms, 75 k-points, bands at 9 k-points): 8 s on 4 vCPUs (AMD EPYC).", "r²SCAN+SOC single point with band energies (6 atoms, 75 k-points, with a search for the band edges over many further k-points): 6 s on 16 vCPUs (AMD EPYC).", "Together these used 7.3 vCPU-minutes."]}}